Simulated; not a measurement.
{"material": "amorphous La₂Si₂O₇", "defect": "interstitial O", "method": "These results are calculated by density functional theory, in the hybrid HSE06 unless a key names another functional. The film is modelled by 6 periodic cells, with no surface, which were chosen from 8 for a low energy, a wide gap and few dangling bonds. First the learned potential PET-MAD-S 1.6 quenched them from the melt at about 70 K/ps, with springs to keep hot anions from pairing. r²SCAN then aged each by keeping whichever of over 100 local disturbances lowered it, and r²SCAN+rVV10 relaxed it to zero stress. Plain r²SCAN then relaxed its atoms once more. Each site is a random hollow of a cell. The film only relaxes about the defect, and isn't melted or annealed with it. The search can move the defect by a bond or more, and to another place at each charge. Our plane-wave PAW DFT code relaxed each charge at fixed volume and spin, first in r²SCAN (500 eV) from distorted starts and from the neighbouring charges' structures, and then in HSE06 (450 eV) from the best of those, at Γ. Spin–orbit coupling and zero-point motion are left out. Charged cells have Kumagai and Oba's correction, and vertical levels that of Gake et al., both in our own code, with the film's dielectric constants from perturbation theory in r²SCAN, at Γ in one to three of its cells.", "known_error": "In our tests, mostly on vacancies, H and main-group guests in oxides and nitrides, a site's thermodynamic level in HSE06 moved by 0.05 eV in VASP at the same structures (root mean square), by 0.2 in a cell four times as large, and by 0.2 with 60% more starts, which moved a mean of six sites by 0.1. Most hardly moved, and a few by 1 eV or more. Those starts moved HSE06's vertical levels by 0.4 eV, and formation energies in both HSE06 and r²SCAN by 0.2, apart from two sites in Si₃N₄. Where we compared them, HSE06's gaps of such cells lay from about 1.5 eV under measured ones (SiO₂ and AlN) to about 1 over (Nb₂O₅), so whether a level near an edge is in a real film's gap isn't settled.", "check_against_measurements": "In HSE06, eleven vertical levels in amorphous oxides were 0.9 eV from measured absorption, photoemission and detrapping energies (root mean square), which misses our bar of 0.6, though an absorption also has the attraction that these leave out. The error in a change was 1.2 eV, against 2.1 for predicting none. HSE06's thermodynamic levels in two silicate glasses failed against redox potentials in melts: under 80% of pairs were in order, and changes were worse than predicting none. A melt compensates each charge and these cells don't, and the errors follow the defect's charge, by about 1 eV for each unit.", "definitions": "A level is the Fermi level at which two relaxed charges are equal in energy, whatever barrier lies between them. A vertical level keeps the atoms of its first charge, and has no attraction between electron and hole. Each method's edges are its own highest filled and lowest empty levels of the same cell with nothing added. They can be tail states, and they and the film's own traps can lie on the miscoordinated atoms that a fast quench leaves. U is the level at which a charge gains an electron less that at which it loses one. It is given only at sites where every carrier is on or beside the defect, so its mean needn't be the difference of the mean levels. A carrier counts as spread if under about half of it lies in a sphere of 15 atoms' volume. So small a cell can't hold a shallow, hydrogen-like state. A state with no unpaired electron is spin-restricted. Each method has its own state of each charge, which is the lowest that it found, except that one with a spread carrier has to be 0.7 eV lower to count, and one with a carrier trapped elsewhere 0.5 eV. Charges that weren't tried can be lower, as the film itself can trap further carriers. A bond is any contact within 0.45 Å of the covalent radii's sum that no third atom bridges at over 80°. Formation energies have the Fermi level at the method's own valence edge, and exchange atoms with O₂ molecules. They leave out what the glass itself gained, where undoing the defect shows a gain. An atom's spin or share is that in its Voronoi cell.", "charges_tried": ["+1", "0", "−1", "−2"], "site": "6 of 6", "place_angstrom": [2.88, 0.8, 7.22], "the_host_cells_atoms_by_number_of_bonds_in_r2scan": {"La": {"6": 3, "7": 9, "8": 8}, "O": {"2": 5, "3": 45, "4": 20}, "Si": {"4": 20}}, "structure_before_relaxing_made_from_the_r2scan_host": {"lattice_angstrom": [[11.977, -0.311, 0.285], [-0.309, 11.547, -0.32], [0.277, -0.315, 11.584]], "positions_angstrom": {"La1": [6.48, 7.74, 9.42], "La2": [6.66, 2.02, 5.07], "La3": [6.73, 9.96, 1.28], "La4": [5.47, 8.17, 4.59], "La5": [9.79, 0.38, -0.18], "La6": [0.75, 9.2, 0.28], "La7": [9.28, 1.43, 8.03], "La8": [9.36, 7.27, 3.29], "La9": [0.95, -0.21, 9.03], "La10": [10.35, 4.17, 1.32], "La11": [0.18, 10.12, 3.99], "La12": [3.38, 5.8, 7.99], "La13": [4.55, 1.27, 8.06], "La14": [1.19, 6.81, 2.99], "La15": [9.71, 8.81, 7.21], "La16": [10.14, 1.26, 3.69], "La17": [2.3, 3.26, 2.92], "La18": [10.43, 4.46, 5.61], "La19": [10.85, 5.68, 9.47], "La20": [4.13, 1.22, 0.53], "O21": [10.9, 0.72, 9.35], "O22": [4.3, 6.11, 5.93], "O23": [7.11, 6.42, 4.7], "O24": [6.88, 0.84, 7.22], "O25": [5.88, 3.31, 6.88], "O26": [1.76, 9.28, 9.64], "O27": [8.2, 0.31, 10.0], "O28": [4.76, 9.42, 2.6], "O29": [12.27, -0.19, 2.82], "O30": [6.24, 9.87, 10.7], "O31": [9.47, 3.77, 10.65], "O32": [1.03, 2.46, 6.84], "O33": [11.06, 7.54, 11.03], "O34": [10.6, 5.21, 3.43], "O35": [10.61, 9.65, 9.42], "O36": [6.36, 10.16, 8.28], "O37": [7.37, 7.7, 7.06], "O38": [9.0, 10.79, 2.36], "O39": [4.6, 4.47, 3.8], "O40": [3.07, 10.6, 7.9], "O41": [2.05, 1.42, 4.75], "O42": [12.03, 2.73, 4.66], "O43": [4.12, 8.09, 8.87], "O44": [1.0, 4.77, 1.53], "O45": [1.9, 1.77, 1.2], "O46": [6.54, 0.85, 1.4], "O47": [1.96, 8.95, 2.43], "O48": [4.11, 1.54, 3.18], "O49": [1.06, 5.03, 7.97], "O50": [8.48, 10.72, 6.93], "O51": [2.17, 5.01, 4.57], "O52": [11.52, 7.1, 7.72], "O53": [6.55, 3.22, 2.64], "O54": [7.26, 5.24, 10.86], "O55": [7.47, 9.0, 3.43], "O56": [11.27, 1.8, 1.48], "O57": [9.02, 2.71, 5.3], "O58": [3.42, 3.42, 8.47], "O59": [4.2, 3.59, 1.38], "O60": [4.5, 0.99, 5.71], "O61": [8.79, 9.69, -0.13], "O62": [8.8, 2.25, 1.72], "O63": [9.44, 6.7, 5.76], "O64": [9.03, 7.57, 9.39], "O65": [5.59, 0.6, 10.04], "O66": [7.43, 3.43, 8.99], "O67": [1.95, 6.67, 11.94], "O68": [12.51, -0.58, 11.76], "O69": [2.17, 8.09, 7.31], "O70": [0.2, 9.83, 6.65], "O71": [2.98, 1.52, 10.12], "O72": [0.68, 7.87, 5.06], "O73": [5.75, 5.52, 8.5], "O74": [10.85, 3.44, 7.93], "O75": [9.69, 9.52, 4.64], "O76": [3.6, 6.93, 3.56], "O77": [2.86, 10.77, 3.8], "O78": [0.92, 2.81, 9.33], "O79": [5.92, 5.64, 1.75], "O80": [5.99, 10.03, 5.71], "O81": [2.6, 4.29, 10.76], "O82": [3.07, 10.71, 0.98], "O83": [12.04, 4.78, 11.23], "O84": [7.89, 5.05, 6.98], "O85": [8.52, 6.01, 1.39], "O86": [11.41, 8.09, 2.69], "O87": [8.15, 0.09, 4.7], "O88": [11.52, 0.4, 5.7], "O89": [6.63, 7.78, 0.38], "O90": [7.19, 2.75, 11.6], "Si91": [0.62, 1.9, 5.38], "Si92": [2.9, 9.1, 8.48], "Si93": [7.22, 2.29, 1.43], "Si94": [6.64, 4.35, 7.83], "Si95": [7.87, 3.77, 10.53], "Si96": [0.68, 8.25, 6.63], "Si97": [6.78, -0.47, 9.98], "Si98": [7.84, 6.48, 6.12], "Si99": [3.25, 9.93, 2.38], "Si100": [8.46, 10.24, 3.81], "Si101": [5.3, 4.27, 2.32], "Si102": [7.05, 6.28, 0.76], "Si103": [0.5, 1.01, 1.19], "Si104": [1.53, 5.15, 11.66], "Si105": [9.93, 8.52, 10.4], "Si106": [0.46, 3.54, 7.94], "Si107": [3.66, 5.65, 4.53], "Si108": [6.85, 10.77, 6.81], "Si109": [3.55, 0.76, 4.46], "Si110": [2.51, 3.01, 9.75], "O111": [2.88, 0.8, 7.22]}}, "gap_in_hse06_ev": 5.77, "gap_in_r2scan_ev": 4.46, "levels": [{"charges": "+1/0", "above_valence_edge_in_hse06_ev": 1.26, "below_conduction_edge_in_hse06_ev": 4.5, "above_valence_edge_in_r2scan_ev": 0.64, "notes_on_hse06": ["Here a carrier lies mainly on the film's atoms beyond the defect's first neighbours at charge +1, in a trap that the film has anyway or that the defect made, or the defect has moved."]}, {"charges": "0/−1", "above_valence_edge_in_hse06_ev": 2.06, "below_conduction_edge_in_hse06_ev": 3.7, "above_valence_edge_in_r2scan_ev": 0.99}, {"charges": "−1/−2", "above_valence_edge_in_hse06_ev": 1.23, "below_conduction_edge_in_hse06_ev": 4.54, "above_valence_edge_in_r2scan_ev": 0.5}, {"charges": "0/−2", "above_valence_edge_in_hse06_ev": 1.64, "below_conduction_edge_in_hse06_ev": 4.12, "above_valence_edge_in_r2scan_ev": 0.75}], "vertical_levels": [{"from_charge": "0", "to_charge": "−1", "above_valence_edge_in_hse06_ev": 6.17, "below_conduction_edge_in_hse06_ev": -0.4, "notes_on_hse06": ["Here it lies within the conduction band."]}, {"from_charge": "−1", "to_charge": "−2", "above_valence_edge_in_hse06_ev": 3.28, "below_conduction_edge_in_hse06_ev": 2.49}], "u_by_charge_in_hse06_ev": {"−1": -0.84}, "states_in_hse06": [{"charge": "+1", "unpaired_electrons": 1, "carriers": "some trapped elsewhere in the film", "lowest_of_the_charges_tried_at_fermi_levels": "below 1.26 eV", "formation_energy_in_hse06_ev": -1.06, "formation_energy_in_r2scan_ev": -0.52, "correction_included_in_hse06_ev": 0.35, "bonds_of_the_added_O": "Si at 1.59, La at 2.36, La at 2.53 Å", "new_bonds_between_anions": ["O38–O87 at 1.48 Å"], "atoms_with_most_spin": [{"atom": "O21", "spin": 0.91, "from_the_added_atom_angstrom": 3.5, "bonds": "La at 2.45, La at 2.50, La at 2.54 Å"}], "trapped_pairs": [{"what": "two holes, in a new bond", "mainly_on": [{"atom": "O38", "from_the_added_atom_angstrom": 7.1, "bonds": "O at 1.48, La at 2.52, La at 2.58, La at 3.04 Å"}, {"atom": "O87", "from_the_added_atom_angstrom": 6.9, "bonds": "O at 1.48, Si at 1.69, La at 2.58 Å"}]}], "other_minima": [{"uncorrected_energy_over_this_in_hse06_ev": 0.28, "unpaired_electrons": 1}], "unpaired_electrons_tried_in_either_method": [1, 3], "starts": {"HSE06": 2, "r²SCAN": 24}, "largest_force_ev_per_angstrom": 0.022, "relaxed_positions_of_atoms_that_moved_over_0.15_angstrom": {"La2": [6.77, 2.52, 5.14], "La3": [6.46, 9.97, 1.3], "La4": [5.47, 7.9, 4.73], "La7": [9.21, 1.85, 8.04], "La9": [1.12, -0.35, 9.01], "La10": [10.55, 4.0, 1.53], "La11": [0.35, 10.07, 4.01], "La13": [4.42, 1.14, 7.88], "La16": [10.39, 1.08, 3.88], "La17": [2.14, 3.18, 2.81], "La18": [10.89, 4.36, 5.39], "O22": [4.15, 5.94, 5.95], "O23": [7.02, 6.21, 4.83], "O24": [7.08, 0.94, 7.0], "O25": [5.81, 3.33, 7.02], "O26": [1.92, 9.25, 9.68], "O27": [8.22, 0.45, 9.91], "O28": [4.81, 9.38, 3.04], "O29": [12.18, -0.32, 2.78], "O30": [6.45, 9.88, 10.55], "O32": [0.72, 3.07, 6.4], "O34": [10.86, 5.47, 3.35], "O35": [10.46, 9.79, 9.42], "O36": [6.55, 10.27, 8.08], "O37": [7.49, 7.59, 7.07], "O38": [8.57, 11.01, 2.35], "O40": [3.28, 10.41, 7.85], "O41": [2.38, 1.79, 4.84], "O42": [11.6, 2.93, 3.76], "O43": [4.21, 7.96, 8.85], "O45": [1.9, 1.53, 1.16], "O47": [2.1, 9.07, 2.38], "O48": [4.09, 1.61, 2.97], "O49": [1.04, 5.19, 8.09], "O50": [8.88, 11.06, 7.0], "O51": [2.03, 5.01, 4.41], "O55": [7.43, 8.74, 3.36], "O56": [11.24, 1.62, 1.29], "O57": [9.17, 2.58, 5.52], "O58": [3.36, 3.34, 8.35], "O60": [4.86, 1.04, 5.46], "O61": [8.86, 9.75, 0.05], "O62": [8.81, 2.31, 1.89], "O63": [9.48, 6.51, 5.69], "O65": [5.57, 0.55, 9.9], "O68": [12.48, -0.78, 11.72], "O74": [10.78, 3.69, 8.02], "O77": [2.85, 10.96, 3.77], "O78": [0.85, 2.77, 9.09], "O80": [6.99, 10.03, 5.5], "O81": [2.5, 4.24, 10.59], "O82": [3.76, 10.67, 1.09], "O86": [11.53, 8.2, 2.68], "O87": [8.11, -0.13, 3.86], "O88": [12.0, 0.42, 5.62], "Si91": [1.23, 1.56, 5.99], "Si92": [3.0, 8.97, 8.48], "Si98": [7.93, 6.32, 6.15], "Si99": [3.42, 9.99, 2.51], "Si100": [8.06, 9.91, 4.25], "Si103": [0.46, 0.84, 1.12], "Si106": [0.41, 3.75, 7.86], "Si107": [3.55, 5.54, 4.53], "Si108": [7.28, 10.98, 6.81], "Si109": [3.73, 0.93, 4.35], "Si110": [2.42, 2.93, 9.59], "O111": [2.0, 0.89, 7.22]}}, {"charge": "0", "unpaired_electrons": 0, "carriers": "on or beside the defect", "lowest_of_the_charges_tried_at_fermi_levels": "above 1.26 eV and below 1.64 eV", "formation_energy_in_hse06_ev": 0.21, "formation_energy_in_r2scan_ev": 0.11, "bonds_of_the_added_O": "Si at 1.59, La at 2.37, La at 2.63 Å", "O_atoms_that_moved_over_1.2_angstrom_and_may_have_moved_the_defect": 1, "new_bonds_between_anions": ["O34–O42 at 1.45 Å"], "other_minima": [{"uncorrected_energy_over_this_in_hse06_ev": -0.28, "unpaired_electrons": 0, "carriers": "some trapped elsewhere in the film"}], "unpaired_electrons_tried_in_either_method": [0, 2], "starts": {"HSE06": 3, "r²SCAN": 26}, "largest_force_ev_per_angstrom": 0.016, "relaxed_positions_of_atoms_that_moved_over_0.15_angstrom": {"La13": [4.37, 1.11, 7.94], "La17": [2.39, 3.31, 2.78], "La18": [10.34, 4.42, 5.88], "O28": [4.71, 9.56, 2.65], "O32": [0.65, 3.15, 6.38], "O34": [10.8, 5.11, 3.53], "O40": [3.18, 10.44, 7.95], "O41": [2.21, 1.79, 4.72], "O42": [11.06, 3.69, 3.69], "O43": [4.1, 7.95, 8.92], "O48": [4.11, 1.55, 3.02], "O49": [1.05, 5.21, 8.09], "O57": [9.11, 2.59, 5.63], "O60": [4.62, 0.99, 5.55], "O74": [10.75, 3.66, 8.13], "O77": [2.73, 10.93, 3.73], "O78": [0.93, 2.81, 9.09], "O88": [11.79, 0.59, 5.58], "Si91": [1.1, 1.62, 5.94], "Si106": [0.4, 3.76, 7.89], "Si109": [3.57, 0.89, 4.36], "O111": [1.87, 0.91, 7.13]}}, {"charge": "−1", "unpaired_electrons": 1, "carriers": "on or beside the defect", "formation_energy_in_hse06_ev": 2.27, "formation_energy_in_r2scan_ev": 1.11, "correction_included_in_hse06_ev": 0.06, "bonds_of_the_added_O": "Si at 1.59, La at 2.36, La at 2.61 Å", "O_atoms_that_moved_over_1.2_angstrom_and_may_have_moved_the_defect": 1, "atoms_with_most_spin": [{"atom": "O42", "spin": 0.55, "from_the_added_atom_angstrom": 5.2, "bonds": "La at 2.36, La at 2.39, La at 2.61, La at 2.92 Å"}, {"atom": "O34", "spin": 0.42, "from_the_added_atom_angstrom": 7.0, "bonds": "La at 2.39, La at 2.43, La at 2.44, La at 2.69 Å"}], "other_minima": [{"uncorrected_energy_over_this_in_hse06_ev": -0.46, "unpaired_electrons": 1, "carriers": "some trapped elsewhere in the film"}], "unpaired_electrons_tried_in_either_method": [1], "starts": {"HSE06": 2, "r²SCAN": 24}, "largest_force_ev_per_angstrom": 0.022, "relaxed_positions_of_atoms_that_moved_over_0.15_angstrom": {"La2": [6.8, 2.03, 5.16], "La10": [10.46, 4.04, 1.42], "La13": [4.4, 1.12, 7.92], "La16": [10.28, 1.2, 3.76], "O32": [0.68, 3.12, 6.38], "O34": [10.77, 5.35, 3.44], "O40": [3.21, 10.43, 7.94], "O41": [2.21, 1.74, 4.74], "O42": [11.39, 3.28, 3.73], "O43": [4.12, 7.95, 8.91], "O48": [4.05, 1.57, 2.99], "O49": [1.05, 5.19, 8.08], "O56": [11.2, 1.69, 1.33], "O57": [9.16, 2.59, 5.58], "O60": [4.66, 1.01, 5.51], "O62": [8.78, 2.3, 1.91], "O74": [10.76, 3.65, 8.09], "O77": [2.77, 10.91, 3.74], "O78": [0.92, 2.79, 9.08], "O81": [2.54, 4.27, 10.62], "O88": [11.81, 0.52, 5.64], "Si91": [1.12, 1.58, 5.96], "Si106": [0.4, 3.74, 7.88], "Si109": [3.59, 0.89, 4.34], "Si110": [2.47, 2.98, 9.59], "O111": [1.92, 0.9, 7.15]}}, {"charge": "−2", "unpaired_electrons": 0, "lowest_of_the_charges_tried_at_fermi_levels": "above 1.64 eV", "formation_energy_in_hse06_ev": 3.5, "formation_energy_in_r2scan_ev": 1.61, "correction_included_in_hse06_ev": 0.24, "bonds_of_the_added_O": "Si at 1.59, La at 2.35, La at 2.58 Å", "unpaired_electrons_tried_in_either_method": [0], "starts": {"HSE06": 2, "r²SCAN": 14}, "largest_force_ev_per_angstrom": 0.008, "relaxed_positions_of_atoms_that_moved_over_0.15_angstrom": {"La2": [6.88, 2.09, 5.17], "La5": [9.79, 0.31, -0.32], "La10": [10.52, 4.04, 1.53], "La13": [4.43, 1.14, 7.91], "La16": [10.31, 1.16, 3.79], "La17": [2.11, 3.25, 2.87], "La18": [10.81, 4.34, 5.44], "O22": [4.16, 6.01, 5.94], "O25": [5.95, 3.24, 7.01], "O31": [9.51, 3.82, 10.84], "O32": [0.71, 3.09, 6.4], "O34": [10.75, 5.48, 3.37], "O39": [4.38, 4.47, 3.75], "O40": [3.24, 10.44, 7.94], "O41": [2.24, 1.71, 4.78], "O42": [11.63, 2.98, 3.76], "O45": [1.8, 1.79, 1.08], "O48": [4.0, 1.58, 2.96], "O49": [1.05, 5.18, 8.08], "O51": [1.98, 5.09, 4.47], "O53": [6.4, 3.23, 2.73], "O56": [11.13, 1.63, 1.28], "O57": [9.24, 2.62, 5.54], "O60": [4.72, 1.05, 5.48], "O62": [8.75, 2.41, 2.12], "O66": [7.52, 3.47, 9.12], "O74": [10.77, 3.62, 8.08], "O77": [2.81, 10.91, 3.75], "O78": [0.92, 2.79, 9.1], "O80": [6.06, 9.91, 5.78], "O81": [2.55, 4.29, 10.6], "O85": [8.41, 6.16, 1.53], "O88": [11.85, 0.45, 5.7], "O90": [7.27, 2.75, 11.75], "Si91": [1.14, 1.55, 5.99], "Si93": [7.24, 2.33, 1.61], "Si95": [7.92, 3.79, 10.68], "Si106": [0.4, 3.73, 7.89], "Si107": [3.5, 5.65, 4.52], "Si109": [3.63, 0.9, 4.34], "Si110": [2.48, 2.98, 9.6], "O111": [1.96, 0.9, 7.19]}}]}